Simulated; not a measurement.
{"film": "amorphous In–Hf–Zn oxide (In:Hf:Zn = 3:1:2)", "defect": "an oxygen vacancy", "series": "Oxygen vacancies in amorphous In–Hf–Zn oxide (In:Hf:Zn = 3:1:2), from site to site", "method": "Plane-wave PAW DFT in our DFT code, at the one k-point (¼, ¼, ¼) and at the film's own fixed lattice. r²SCAN found the structures, with the middle of a smooth cutoff at 330 eV in the searches and then at 540 eV. HSE06, DD-PBE0 and HISS are single points at those structures, at 510 eV. DD-PBE0 has 1/ε∞ = 0.251 of exact exchange, by the film's calculated ε∞, and HISS is a double range-separated hybrid. An even number of electrons was relaxed without spin, and then tested for a lower magnetic state in r²SCAN, but in the hybrids only at saddles with a narrow gap. \"HSE06, relaxed\" is no single point, but has each structure converged again in HSE06. At each charge DFT relaxed starting structures about the site, and for a full shell that stayed there a learned potential proposed more. The lowest form at the site was taken, which needn't be the lowest in the cell. Where hops were searched, it then settled, step by step, into any lower minimum that it reaches with its electrons kept, either over less than 0.2 eV or, if that minimum is no hop away, by a way no higher than its lowest hop. Values are for the settled form unless they say otherwise. A vacancy lies at that O site of the perfect film which is left over when all O are matched to those by the least movement, so it can move while trapped electrons stay on some of the same metals. An ionised one often settles at another site, and its main level then includes that move. Annealing, which wasn't done, would let an ionised one find lower sites and the glass close up further about it, and so raise its levels. Where no other start held two electrons, some moved metals or an O by 1 to 3 Å to make room for them, and how fast such a form arises is unknown. A formation energy has the Fermi level at the conduction edge, counts O from ½O₂ and H from ½H₂ at rest, and has Kumagai and Oba's correction for a charge's images. A level (q/q′) is the Fermi level at which those charges tie. Levels are counted from the same method's conduction edge in the perfect cell, with its atoms at rest, so a negative one is in the gap and a positive one in the band. That edge is at Γ, from a 2×2×2 mesh. Electrons that spread over more than a quarter of the atoms are the band's, and give no value. Atoms' shares and charges, lengths and harmonic wavenumbers are r²SCAN's. A free energy adds the ideal gas and three modes for each atom that comes or goes, and no other change in the film's vibrations or edges. To see whether the glass itself had relaxed, each full shell's form was undone, with any missing O put back in the best of up to 25 holes. A form one hop away wasn't, and may include such a gain. It's the end of one of the lowest few hops, and others may end lower. A metal counts as bonded to O and to H within 2.65 and 2.45 Å for In, 2.75 and 2.45 Å for Hf and 2.5 and 2.25 Å for Zn. A bond to O is broken or made if it passes that by 0.15 Å on both sides. Coordinates are in Å from the O, the vacant site, the H or the middle of two H.", "film's_making": "The film is modelled by 6 cubic and periodic cells of 145 atoms, with no surface and no hydrogen of their own. They're fully oxidised (In at +3, Hf at +4, Zn at +2), so no cation dopes them, and they have no carriers. A learned potential cooled each from a melt, at 30 K/ps from 1,900 to 700 K, at no pressure. Its cations began mixed at random, and cells so small can't show whether they would separate. 1 more of this film's cells was dropped for beginning to crystallise. r²SCAN relaxed the cells to zero pressure, though a cube keeps a shear stress, mostly of 1 to 2 GPa, and aged them: it put a vacancy (neutral, and +2) or a proton at each O, or a hydride beside each metal atom, relaxed, undid that and relaxed again, and kept forms that were over 0.04 eV lower with no O–O or metal–metal bond. A wider search can still find lower ones. A sputtered or ALD film isn't made so, and its structure may differ.", "known_errors": "A random sample of defects was repeated, across some tens of amorphous oxides of In or Sn with various other cations. At the same structures, 34 r²SCAN levels differed in VASP by 0.03 eV, and 70 formation energies by 0.05 (root mean squares; 2 and 4% of the gap). From each method's conduction edge, 136 levels lay on average 0.53 eV higher in r²SCAN than in the RPA with G₀W₀'s edge, and 0.38 higher in HSE06 (20 and 14% of G₀W₀'s gap). DD-PBE0's and HISS's differed from the RPA's by 2 and 4% of it (root mean squares), though their gaps are 19 and 23% wider. None of those was a one-electron level, or that of a hydroxyl's own search. The following tests are of the same methods in amorphous In–Ga–Zn oxides, and not in this film. At 34 sites r²SCAN's search was repeated with twice the effort and another seed. Of their 60 forms, 49 kept their energy within 0.05 eV. Seven came out lower, by up to 0.4 eV (about 30% of r²SCAN's gap), and four higher, by up to 0.75. Forms in five compositions were relaxed again in cells eight times as large, in r²SCAN at the lower cutoff and with no new search. Some bare vacancies then gave their electrons to the band, and fell by 0.4 to 1.5 eV (30% of r²SCAN's gap or more), so the small cell can hold forms that a film wouldn't. They were all three neutral ones whose filled level lay within 0.3 eV of the conduction edge, three of 13 from there to 0.7, and seven of nine at +1 within 0.6, but none of 13 deeper forms. With electrons kept at the defect, 39 levels moved by 0.05 eV (root mean square; 4% of that gap), and 81 formation energies by 0.06, but 20 others, in which more than five atoms move over 0.5 Å, by 0.18 (15%). Where the ionised vacancy barely stays at its site, how far it settles depends on the search. ", "lab_check": "Nothing that this method gives for defects in this film has been checked against measurements. Against six measured amorphous oxides with Sn or Mg, HSE06's gaps were on average 31% too narrow, and HISS's and DD-PBE0's 12 and 15% off (root mean squares). What follows is of the same method in oxides of In, Ga and Zn alone. We found no measured thermodynamic level or formation energy of this defect in an amorphous film, so those and their trends with composition are unchecked. In crystalline ZnO, each method makes the vacancy deep, with no stable +1 charge, as is observed. Its filled level's depth there was 32% (1.0 eV) less than its absorption peak's energy in HSE06, which misses our bar of 0.8 eV, and 9 to 11% less in DD-PBE0 and HISS. With no bar set, 53 neutral vacancies' filled levels in amorphous InGaZnO₄ were compared with the mean optical depths of states in two sorts of transistor, which were put down to vacancies only by comparison with DFT. On average HSE06's were 17 and 31% too shallow, DD-PBE0's 36 and 13% too deep, and HISS's within 15%. HSE06's gap of amorphous InGaZnO₄ is 21% under measured ones, and DD-PBE0's and HISS's are 8 to 9% over.", "cell": {"atoms": "In30 Hf10 Zn20 O85", "side_Å": 12.23, "film's_density_g/cm³": 7.16}, "site": "cell 6, site 97 (In2Zn2), an O that was chosen at random, apart from its cell's others", "that_O_in_the_perfect_film": {"its_metals_(and_how_many_O_each_has)": "Zn at 1.96 Å (4 O), In at 2.11 Å (6 O), In at 2.13 Å (6 O), Zn at 2.18 Å (5 O)", "Bader_charge_e": -1.31, "electron's_potential_energy_over_the_mean_at_O_eV": 0.37, "atoms_within_3.5_Å_xyz": "O 0.00 0.00 0.00; Zn 0.23 1.76 -0.83; In 1.57 -1.41 0.12; In -1.65 -1.35 0.09; Zn 0.10 0.39 2.15; O -2.05 -0.12 1.87; O 1.53 -1.00 2.17; O -0.53 2.21 1.74; O -0.02 -2.88 0.39; O 0.88 0.94 -2.62; In -2.40 1.75 0.87; O -1.35 -2.02 -1.94; O -1.54 2.53 -1.04; O -3.16 0.26 -0.54; O 3.19 -0.02 -0.47; O 1.44 -2.12 -1.99; In -0.03 -0.86 -3.13; O 1.98 2.60 -0.60"}, "cell's_gap_eV": {"r²SCAN": 1.26, "HSE06": 2.25, "DD-PBE0": 2.96, "HISS": 3.13, "HSE06, relaxed": 2.32}, "calculated_static_permittivity_in_the_correction": 17.2, "charges": [{"charge": "+2", "starting_structures": "29, of which 7 went to another place or bonding", "has_settled_at_another_O_site": {"its_metals_(and_how_many_O_each_has)": "Zn at 1.95 Å (5 O), In at 2.07 Å (6 O), Hf at 2.21 Å (7 O)", "Bader_charge_e": -1.28, "electron's_potential_energy_over_the_mean_at_O_eV": 1.14}, "from_the_chosen_site_Å": 5.48, "film's_change": {"furthest_move": "O by 2.79 Å", "move_over_0.5_Å": "2 O and 1 Zn", "bonds_broken": "1 In–O, 1 Hf–O and 2 Zn–O", "bonds_made": "1 In–O and 5 Zn–O"}, "atoms_within_3.5_Å_xyz": "In -1.21 1.60 -1.42; O 2.08 -0.63 1.18; O -1.20 2.06 0.69; Zn 2.43 0.51 -0.32; Hf 0.96 -2.33 0.10; O 1.75 -1.27 -1.46; O -0.62 -2.20 -1.26; O -0.11 -1.97 1.72; O -0.26 0.28 -2.86; O -2.87 0.38 -1.24; O 1.98 2.38 0.61; In -3.08 0.29 0.86; Zn 0.54 -0.98 3.28; O 0.60 1.01 3.29", "formation_energy_eV": {"r²SCAN": 1.85, "HSE06": 1.94, "DD-PBE0": 2.6, "HISS": 2.89, "HSE06, relaxed": 2.01}, "of_which_the_images'_correction_in_r²SCAN_eV": 0.33, "formation_energy_at_the_chosen_site,_before_it_settles_eV": {"r²SCAN": 3.49, "HSE06": 3.61, "DD-PBE0": 4.27, "HISS": 4.6, "HSE06, relaxed": 3.65}}, {"charge": "+1", "starting_structures": "3, of which 3 gave electrons to the conduction band", "no_form": "r²SCAN found none here, and the hybrids weren't tried."}, {"charge": "0", "starting_structures": "39", "trapped_electrons": {"of_the_highest_filled_level": "In with 5 O has 12% (and gains 0.40 e), In with 5 O has 10% (and gains 0.35 e)", "closest_of_those_metals": "In–In at 3.08 Å, against 3.22 in the perfect film"}, "film's_change": {"furthest_move": "O by 0.40 Å", "bonds_made": "1 Zn–O"}, "atoms_within_3.5_Å_xyz": "In 1.52 -1.39 0.11; In -1.56 -1.34 0.11; Zn 0.24 2.04 -0.75; Zn 0.14 0.50 2.27; O -0.36 2.18 1.38; O -1.87 -0.03 1.86; O 1.54 -0.83 2.12; O 0.82 0.95 -2.44; O -0.01 -2.95 0.39; O -1.31 -2.02 -1.95; In -2.42 1.78 0.82; O -1.58 2.56 -1.09; O 3.17 -0.01 -0.46; O -3.16 0.26 -0.53; O 1.43 -2.12 -2.00; In -0.01 -0.84 -3.16; O 2.05 2.63 -0.58", "trapped_electrons'_Kohn–Sham_level_eV": {"r²SCAN": -0.04, "HSE06": -0.33, "DD-PBE0": -0.94, "HISS": -0.49, "HSE06, relaxed": -0.98}, "formation_energy_eV": {"r²SCAN": 3.77, "HSE06": 3.66, "DD-PBE0": 3.71, "HISS": 4.36, "HSE06, relaxed": 3.6}, "a_lower_form_one_hop_away": {"hop": "the vacancy moves", "barrier_in_r²SCAN_eV": 0.87, "formation_energy_eV": {"r²SCAN": 3.18, "HSE06": 3.04, "DD-PBE0": 3.05, "HISS": 3.56, "HSE06, relaxed": 3.02}}}], "level_(+2/0)_from_the_conduction_edge_eV": {"r²SCAN": 0.96, "HSE06": 0.86, "DD-PBE0": 0.56, "HISS": 0.74, "HSE06, relaxed": 0.8}, "that_level_with_the_lower_forms_one_hop_away_eV": {"r²SCAN": 0.66, "HSE06": 0.55, "DD-PBE0": 0.23, "HISS": 0.33, "HSE06, relaxed": 0.51}, "stable_charge_at_the_conduction_edge,_before_any_hop": {"r²SCAN": "+2", "HSE06": "+2", "DD-PBE0": "+2", "HISS": "+2", "HSE06, relaxed": "+2"}, "those_methods_agree_on_it": true, "levels_with_every_charge_at_the_chosen_site_eV": {"(+2/0)": {"r²SCAN": 0.14, "HSE06": 0.02, "DD-PBE0": -0.28, "HISS": -0.12, "HSE06, relaxed": -0.03}}, "repeats": [{"method": "Exact exchange with RPA correlation in our DFT code, on r²SCAN's orbitals, with a screening cutoff of 200 eV and at the same k-point and structures. The program warns of so coarse a mesh, but in one InGaZnO₄ cell a 2×2×2 one moved a level and two barriers by under 0.01 eV (about 1% of a barrier). The gap and the edge are G₀W₀'s, on r²SCAN, with a 2×2×2 mesh and a screening cutoff of 100 eV, and the images' correction is r²SCAN's.", "cell's_gap_eV": 2.49, "level_(+2/0)_from_the_conduction_edge_eV": 0.6}], "notes": ["At charge 0, in r²SCAN, the highest filled level lies over the conduction edge or within 0.3 eV of it, so in a larger cell the band may take its electrons.", "At charge 0, r²SCAN's search found a way under 0.2 eV high on which it gives electrons to the conduction band."], "note_on_the_runs": "A run of rough relaxations has up to four, with the time of all and the steps of the longest.", "run_times": ["rough r²SCAN relaxations of a search, in our DFT code, 25 runs (144 to 145 atoms): 58 to 1,173 s each on 4 vCPUs (AMD EPYC, Intel Xeon).", "relaxations with a learned potential, and not DFT, 2 runs (144 atoms): 4 s each on one shared H100.", "r²SCAN relaxation and single point, in our DFT code, 4 runs (144 to 145 atoms): 289 to 551 s each on 8 vCPUs (AMD EPYC, Intel Xeon).", "single points in HSE06, DD-PBE0, HISS, with the search for lower states, in our DFT code, 4 runs (144 to 145 atoms): 46 to 62 s each on one H100.", "HSE06 relaxation and single point, in our DFT code, 4 runs (144 to 145 atoms): 23 to 30 s each on one H100.", "the molecule O₂ in each method, in our DFT code (2 atoms): 559 s on 8 vCPUs (Intel Xeon).", "r²SCAN force constants by finite differences, in our DFT code (145 atoms): 177 s on 8 vCPUs (AMD EPYC).", "single point with r²SCAN, then GW, in our DFT code (145 atoms): 40 s on one H100.", "single point with r²SCAN, then the RPA, in our DFT code, 2 runs (144 atoms): 70 to 82 s each on one H100.", "single points in r²SCAN, HSE06, DD-PBE0, HISS, with the search for lower states, in our DFT code (145 atoms): 132 s on one H100.", "single points in HSE06, with the search for lower states, in our DFT code (145 atoms): 41 s on one H100."]}